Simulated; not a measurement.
{"formula": "C24H16O4", "space_group": "C2", "property": "refractive index and optical absorption", "method": {"name": "r²SCAN+rVV10 by independent particles, moved to HSE06's gap, without excitons, local fields, phonons or spin–orbit coupling", "program": "dft", "known_error": "In our tests on three crystals of molecules or rare-gas atoms the refractive index was 6 to 9% too high, partly because their relaxed cells are denser than the measured ones."}, "notes": ["Local fields, which are strong in a molecule or a molecular ion, would lower the index most along its bonds, and can halve the birefringence, though they hardly changed a carbonate's.", "The onsets rest on HSE06's gap, which is too narrow in such crystals, and leave out excitons, which lower a real edge and so take back much of that error, or reverse it. In our two tests, that gap lay 0.3 and 0.4 eV above the measured edge of absorption.", "Coordinates of k are in the reciprocal axes of the conventional cell.", "The remaining notes are on the crystal's structure and ground state.", "In a crystal of molecules, the gap in r²SCAN+rVV10 was typically 35 to 45% narrower than by G₀W₀ in our tests."], "structure": {"cell": {"a": 7.924, "b": 6.727, "c": 15.09, "beta": 100.54}, "sites": [["C", "4c", 0.031, 0, 0.2967], ["C", "4c", 0.0354, 0.5285, 0.7567], ["C", "4c", 0.0579, 0.9187, 0.383], ["C", "4c", 0.0671, 0.6649, 0.9151], ["C", "4c", 0.1204, 0.6504, 0.0836], ["C", "4c", 0.1347, 0.6085, 0.8422], ["C", "4c", 0.1343, 0.4014, 0.612], ["C", "4c", 0.1614, 0.4828, 0.6977], ["C", "4c", 0.1712, 0.7445, 0.9999], ["C", "4c", 0.1738, 0.0305, 0.2575], ["C", "4c", 0.1816, 0.1085, 0.1664], ["C", "4c", 0.2229, 0.8688, 0.4279], ["H", "4c", 0.0058, 0.3627, 0.5784], ["H", "4c", 0.0517, 0.8924, 0.5849], ["H", "4c", 0.0973, 0.036, 0.7382], ["H", "4c", 0.1562, 0.493, 0.0886], ["H", "4c", 0.1408, 0.904, 0.0005], ["H", "4c", 0.1953, 0.7158, 0.1446], ["H", "4c", 0.1917, 0.23, -0.002], ["H", "4c", 0.2391, 0.8018, 0.4944], ["O", "4c", 0.0556, 0.1556, 0.1107], ["O", "4c", 0.1193, 0.5012, 0.2637]], "relaxed_in": "r²SCAN+rVV10", "starting_structure": "a measured one from the Crystallography Open Database"}, "values": {"refractive_index_at_long_wavelengths": 1.88, "electronic_permittivity": 3.54, "refractive_index_at_589_nm": 1.95, "refractive_index_at_589_nm_by_polarisation": {"along b": 1.65, "at 44° from a": 1.99, "at 34° from c": 2.18}, "birefringence_at_long_wavelengths": 0.444, "birefringence_at_589_nm": 0.524, "abbe_number": 17, "onset_of_direct_absorption_at_1_per_μm_eV": 3.82, "onset_above_band_gap_eV": 0.12, "onset_of_direct_absorption_at_10_per_μm_eV": 4.44, "direct_absorption_at_589_nm_per_μm": 0, "efficiency_of_an_ideal_solar_cell_0.5_μm_thick_by_direct_absorption_percent": 0.3}, "ground_state": {"method": "r²SCAN+rVV10", "program": "dft", "energy_above_hull_meV_per_atom": 221, "magnetic_order": "none"}, "notes_on_the_results": {"notes": ["Every transition is moved up by 1.20 eV, which makes the least direct gap 3.72 eV, as in HSE06. The band gap in HSE06 is 3.70 eV, and without phonons nothing is absorbed between the two.", "The transition across r²SCAN+rVV10's least direct gap, at the zone-boundary point k = (1, 0, 0), is forbidden or nearly so: its Kane energy 2|p|²/m is under 0.01 eV. The first transition at that point whose mean Kane energy is 1 eV or more lies 0.87 eV higher.", "Some polarisation reaches 1 per μm at 3.79 eV, and at 3.94 eV all of them do, a spread of 0.15 eV. The first polarisation lies at 20° from c and the last at 36° from a, 84° apart.", "Up to 11 eV, the mean ε₂, smoothed by 0.1 eV, has peaks of 0.50 at 4.0 eV, 6.7 at 4.9 eV and 2.1 at 7.4 eV.", "The remaining notes are on the crystal's structure and ground state.", "Its volume ends 7% smaller than in the measured structure from which it began. The calculation leaves out thermal and zero-point expansion."]}, "run_times": {"this_property": ["HSE06 single point with band energies (44 atoms, 30 k-points, bands at 5 k-points): 79 s on 16 vCPUs (Intel Xeon).", "r²SCAN+rVV10 single point with independent-particle optics (44 atoms, 50 k-points, 169 bands, k·p interpolation between the k-points): 69 s on 16 vCPUs (Intel Xeon).", "r²SCAN+rVV10 single point with independent-particle optics (44 atoms, 50 k-points, 1 k-point for the optics, 61 empty bands): 57 s on 16 vCPUs (Intel Xeon).", "Together these used 55 vCPU-minutes."]}}